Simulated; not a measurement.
{"subject": "A step of wet etching: the Si–H bond of SiH(SiH₃)₂–H, attacked in water by NH₂O⁻, with 3 further water molecules", "context": "The cluster is a free molecule that stands for one site of silicon, with no lattice to hold it. The etchant is met in alkalis with hydroxylamine. Clusters and etchants are crossed systematically, so this needn't be a workable etch, and one step's rate isn't a film's etch rate.", "cluster_smiles": "[SiH3][SiH:1]([SiH3])[H:2]", "etchant_smiles": "[O-:3]N", "numbered_atoms": "1 is the centre, 2 leaves it, and 3 or an atom like it attacks. Protons on N, O, S and halogens are free to move, so the names are of the starting forms.", "total_charge": -1, "method": {"search": "A learned potential (OrbMol-v2), with a correction for the solvent that we fitted to DFT, searched at random for the complexes, intermediates and saddles, with protons passing directly or by way of the other molecules. It kept only paths on which the named etchant breaks the named bond, though a water may bind the centre too, and which leave the cluster's other bonds whole. So an attack by another of the molecules, on another bond or on a capping group may be faster. Most of that search ran on a quicker network that we taught to copy the potential, which then refined the lowest. All structures are closed shells, so no path by way of radicals, or of the solid's own electrons and holes, was searched.", "structures_and_vibrations": "B3LYP-D4 in PySCF, in a C-PCM continuum of water with SMD's radii (but at least 2 Å for metals), then converged the lowest candidates, followed each saddle downhill to both its ends by relaxations in short steps, and gave the vibrations, by differences of its forces. Its basis is def2-SVP on H to F, and def2-TZVP on heavier atoms without the main groups' f functions, with diffuse functions on N, chalcogens and halogens. Every structure, vibration and energy here is from DFT or beyond. ", "energies": "Final energies are single points by PySCF, in the def2-TZVPD basis with density fitting, in SMD's continuum of water at 25 °C, with SMD18's radii for Br and I and at least 2 Å for each metal. Elements past Kr have def2's scalar-relativistic core potentials, and there is no other relativity, no spin–orbit coupling and no counterpoise correction. The second continuum is C-PCM, with 1.2 times the van der Waals radii (1.32 Å for H, and at least 2.4 Å for metals) and no surface tensions. The values in a vacuum are on the same structures. There most ions with two or more negative charges don't bind their last electrons, which only the basis holds in. CCSD(T) is a composite estimate of its basis limit in a vacuum, with ωB97M-V's solvation energy added: Hartree–Fock in quadruple zeta, MP2's correlation extrapolated from triple and quadruple zeta (both by PySCF), and Psi4's DLPNO-CCSD(T) less its local MP2 in triple zeta, with its normal cut-offs, but for a tight one on pairs and looser ones on triples. The bases are jun-cc-pV(n+d)Z for H, B to F and Al to Cl, cc-pwCVnZ for the d block, and aug-cc-pwCVnZ less its highest diffuse shell for the heavier p block, with core potentials from Cu on. The d block's outer cores and the heavier p block's d shells are correlated, and other cores are frozen. On 14 small reactions of ours, the local approximation was 0.014 eV (0.6% of their mean size) from canonical CCSD(T) on average, and at most 0.04 eV (3%), and bound every complex a little too weakly.", "charges_and_bond_orders": "Charges, Wiberg's bond orders (both in intrinsic atomic orbitals) and frontier levels are ωB97M-V's in SMD. Atoms are numbered by their lines in that point's own structure, and angles are in degrees.", "free_energies": "A free energy adds to each method's energy the zero-point and thermal terms of a rigid rotor and harmonic oscillator, with Grimme's free-rotor entropy for soft modes, at 1 mol/L. Each state is the lowest arrangement that was found for it, with no symmetry number or entropy of conformers, so values are for one bond. Changes of conformer and of hydrogen bonds, the moves of protons away from an intermediate's centre or within the reactants' and products' complexes, and a metal's uptake of water are all taken to be fast.", "barriers_and_rates": "The barrier is the largest rise in free energy along the path, from the separate reactants, their complex, or any intermediate that is reached before that rise's top. B3LYP-D4, with estimated thermal terms, judges which minima off the path are so reached. But where such a minimum seemed deep enough to raise the barrier, and its way in lay within about 30 kJ/mol of that top, ωB97M-V at 25 °C settles it for all methods. Every method's barrier is along the path that is lowest by ωB97M-V, which needn't be its own lowest. Rates are Eyring's, with no tunnelling or recrossing. The continuum is that of pure water at 25 °C at every temperature, which is a rough stand-in for a hot or concentrated bath, and its own entropy is counted in the energy. Bringing molecules together costs a gas's entropy here, so a barrier from the separate reactants probably grows too fast with temperature, by roughly 15 kJ/mol in 100 K, and these rates give no reliable activation energy."}, "known_errors": "These calculations missed their check against measurements, in every method. On 31 measured rates of molecules in water, ωB97M-V's barriers are 13 kJ/mol (17%) off on average, which is over a hundredfold in rate. It orders 49 of 53 clearly different pairs of molecules' rates rightly, but its differences are about as far off as the measured ones are large. Against 19 etch rates of Si, Ge and their compounds, each taken as one site's barrier, it's 27 kJ/mol (30%) off, and orders only 16 of 21 clear pairs rightly, so it doesn't predict selectivities. Its 22 activation energies are 30 kJ/mol (51%) too low on average. No molecule tested an oxidation, fluoride's attack on Si, or any bond of Si or Ge but Si–O, and nothing tested HfO₂, ZrO₂, a low-k film or any III–V compound but AlN. For Si–Si and Si–H bonds, ωB97M-V's barriers are 4 kJ/mol (5%) off on average against five etch rates of silicon, in baths with no oxidant. In our own tests, three new searches in place of the one, with an earlier and less thorough way of following them up, moved 102 barriers by 4 kJ/mol (6%) on average, 13 of them by over 10, and by at most 26. Converging and vibrating the structures again in a triple-zeta basis on every atom moved 21 smaller cases' barriers by 1.2 kJ/mol (1.4%) on average, and by at most 4. The forces leave out the grid's response. Adding it, on a finer grid, moved 34 structures' free energies by 0.3 kJ/mol on average (0.4% of a typical barrier), and by at most 3.", "separate_reactants": {"about": "The zero of every level is the cluster alone at 1 mol/L, and the etchant together with its waters at 1 mol/L, each in the continuum. The etchant's waters are arranged as in a further search, for forms with fewer hydrogen bonds, whose softer vibrations lower the free energy. ", "cluster": {"centre": "Si2", "centre's_charge": 0.2, "centre's_neighbours": [{"atoms": "Si2–H7", "group": "H, which leaves", "length_ang": 1.489, "bond_order": 0.96, "charge": -0.11}, {"atoms": "Si2–Si1", "group": "SiH₃", "length_ang": 2.347, "bond_order": 1.01, "charge": 0.4, "angle_from_the_leaving_atom": 110}, {"atoms": "Si2–Si3", "group": "SiH₃", "length_ang": 2.348, "bond_order": 1.01, "charge": 0.4, "angle_from_the_leaving_atom": 110}, {"atoms": "Si2–H8", "group": "H", "length_ang": 1.489, "bond_order": 0.96, "charge": -0.11, "angle_from_the_leaving_atom": 108}], "highest_filled_eV": -9.796, "lowest_empty_eV": 1.121}, "etchant_with_its_waters": {"molecules": "H₂NO⁻ + 3 H₂O", "highest_filled_eV": -8.154, "imaginary_modes_counted_as_real_per_cm": ["20i"]}}, "mechanism": "associative: the centre takes a new group, and the bond breaks afterwards", "lowest_path_found": [{"point": "the reactants' complex", "molecules": "Si₃H₈ + H₂NO⁻ + 3 H₂O", "free_energy_at_25_C_kJ_per_mol": {"ωB97M-V": 28.9, "PBE0-D3(BJ)": 33.3, "r²SCAN-D4": 28.3, "LC-ωPBE-D3(BJ)": 34.9, "CCSD(T)": 35.9, "ωB97M-V in C-PCM": 32.0}, "energy_without_thermal_terms_by_ωB97M-V_kJ_per_mol": -39.6, "centre": "Si2", "centre's_charge": 0.24, "centre's_neighbours": [{"atoms": "Si2–H4", "group": "H, which leaves", "length_ang": 1.488, "bond_order": 0.95, "charge": -0.13}, {"atoms": "Si2–Si1", "group": "SiH₃", "length_ang": 2.338, "bond_order": 1.0, "charge": 0.39, "angle_from_the_leaving_atom": 114}, {"atoms": "Si2–Si3", "group": "SiH₃", "length_ang": 2.332, "bond_order": 1.0, "charge": 0.4, "angle_from_the_leaving_atom": 114}, {"atoms": "Si2–H13", "group": "H", "length_ang": 1.511, "bond_order": 0.89, "charge": -0.19, "angle_from_the_leaving_atom": 102}]}, {"point": "saddle 1", "what": "Between the two ends of its descents, Si2–O5 forms.", "unstable_mode_per_cm": "37i", "that_mode_mostly_changes": ["Si2–O5"], "free_energy_at_25_C_kJ_per_mol": {"ωB97M-V": 30.7, "PBE0-D3(BJ)": 34.9, "r²SCAN-D4": 30.4, "LC-ωPBE-D3(BJ)": 36.9, "CCSD(T)": 37.7, "ωB97M-V in C-PCM": 33.3}, "energy_without_thermal_terms_by_ωB97M-V_kJ_per_mol": -40.0, "centre": "Si2", "centre's_charge": 0.26, "centre's_neighbours": [{"atoms": "Si2–H4", "group": "H, which leaves", "length_ang": 1.518, "bond_order": 0.87, "charge": -0.2}, {"atoms": "Si2–Si1", "group": "SiH₃", "length_ang": 2.333, "bond_order": 1.0, "charge": 0.39, "angle_from_the_leaving_atom": 105}, {"atoms": "Si2–Si3", "group": "SiH₃", "length_ang": 2.34, "bond_order": 0.99, "charge": 0.38, "angle_from_the_leaving_atom": 103}, {"atoms": "Si2–O5", "group": "O(N)", "length_ang": 2.433, "bond_order": 0.12, "charge": -0.65, "hydrogen_bonds_accepted": 2, "angle_from_the_leaving_atom": 178}, {"atoms": "Si2–H13", "group": "H", "length_ang": 1.489, "bond_order": 0.94, "charge": -0.13, "angle_from_the_leaving_atom": 101}]}, {"point": "intermediate 1", "what": "an adduct", "molecules": "Si₃H₁₀NO⁻ + 3 H₂O", "free_energy_at_25_C_kJ_per_mol": {"ωB97M-V": 16.0, "PBE0-D3(BJ)": 20.4, "r²SCAN-D4": 18.2, "LC-ωPBE-D3(BJ)": 24.1, "CCSD(T)": 22.3, "ωB97M-V in C-PCM": 16.7}, "energy_without_thermal_terms_by_ωB97M-V_kJ_per_mol": -53.5, "centre": "Si2", "centre's_charge": 0.37, "centre's_neighbours": [{"atoms": "Si2–H4", "group": "H, which leaves", "length_ang": 1.501, "bond_order": 0.9, "charge": -0.17}, {"atoms": "Si2–Si1", "group": "SiH₃", "length_ang": 2.353, "bond_order": 0.95, "charge": 0.34, "angle_from_the_leaving_atom": 125}, {"atoms": "Si2–Si3", "group": "SiH₃", "length_ang": 2.35, "bond_order": 0.97, "charge": 0.33, "angle_from_the_leaving_atom": 118}, {"atoms": "Si2–O5", "group": "O(N)", "length_ang": 1.95, "bond_order": 0.33, "charge": -0.62, "hydrogen_bonds_accepted": 2, "angle_from_the_leaving_atom": 87}, {"atoms": "Si2–H13", "group": "H", "length_ang": 1.575, "bond_order": 0.75, "charge": -0.27, "angle_from_the_leaving_atom": 93}]}, {"point": "saddle 2", "what": "Between the two ends of its descents, Si2–H4 breaks and H22 moves from O8 to H4.", "unstable_mode_per_cm": "556i", "that_mode_mostly_changes": ["O8–H22", "H4–H22"], "free_energy_at_25_C_kJ_per_mol": {"ωB97M-V": 79.0, "PBE0-D3(BJ)": 76.6, "r²SCAN-D4": 68.4, "LC-ωPBE-D3(BJ)": 83.3, "CCSD(T)": 91.6, "ωB97M-V in C-PCM": 78.0}, "energy_without_thermal_terms_by_ωB97M-V_kJ_per_mol": 16.5, "centre": "Si2", "centre's_charge": 0.6, "centre's_neighbours": [{"atoms": "Si2–H4", "group": "H₂, which leaves", "length_ang": 2.172, "bond_order": 0.14, "charge": -0.26}, {"atoms": "Si2–Si1", "group": "SiH₃", "length_ang": 2.344, "bond_order": 0.97, "charge": 0.35, "angle_from_the_leaving_atom": 75}, {"atoms": "Si2–Si3", "group": "SiH₃", "length_ang": 2.341, "bond_order": 0.97, "charge": 0.38, "angle_from_the_leaving_atom": 73}, {"atoms": "Si2–O5", "group": "O(N)", "length_ang": 1.724, "bond_order": 0.61, "charge": -0.67, "hydrogen_bonds_accepted": 0, "angle_from_the_leaving_atom": 174}, {"atoms": "Si2–H13", "group": "H", "length_ang": 1.483, "bond_order": 0.91, "charge": -0.15, "angle_from_the_leaving_atom": 80}], "other_changing_bonds": [{"atoms": "H4–H22", "length_ang": 0.925, "bond_order": 0.59}, {"atoms": "O8–H22", "length_ang": 1.384, "bond_order": 0.3}]}, {"point": "the products' complex", "molecules": "Si₃H₁₀NO₂⁻ + H₂ + 2 H₂O", "free_energy_at_25_C_kJ_per_mol": {"ωB97M-V": -40.3, "PBE0-D3(BJ)": -25.4, "r²SCAN-D4": -35.9, "LC-ωPBE-D3(BJ)": -29.1, "CCSD(T)": -33.0, "ωB97M-V in C-PCM": -43.2}, "energy_without_thermal_terms_by_ωB97M-V_kJ_per_mol": -88.4, "centre": "Si2", "centre's_charge": 0.76, "centre's_neighbours": [{"atoms": "Si2–H4", "group": "H₂, which leaves", "length_ang": 3.958, "bond_order": 0, "charge": -0.0}, {"atoms": "Si2–Si1", "group": "SiH₃", "length_ang": 2.37, "bond_order": 0.91, "charge": 0.29}, {"atoms": "Si2–Si3", "group": "SiH₃", "length_ang": 2.366, "bond_order": 0.93, "charge": 0.28}, {"atoms": "Si2–O5", "group": "O(N)", "length_ang": 1.891, "bond_order": 0.44, "charge": -0.63, "hydrogen_bonds_accepted": 1}, {"atoms": "Si2–O9", "group": "OH", "length_ang": 1.806, "bond_order": 0.52, "charge": -0.97, "hydrogen_bonds_accepted": 0}, {"atoms": "Si2–H13", "group": "H", "length_ang": 1.499, "bond_order": 0.87, "charge": -0.19}], "imaginary_modes_counted_as_real_per_cm": ["23i"]}], "barrier": {"at_25_C_kJ_per_mol": {"ωB97M-V": 79.0, "PBE0-D3(BJ)": 76.6, "r²SCAN-D4": 68.4, "LC-ωPBE-D3(BJ)": 83.3, "CCSD(T)": 91.6, "ωB97M-V in C-PCM": 78.0}, "range_over_the_methods_kJ_per_mol": 23.2, "that_range_as_percent_of_ωB97M-V's_barrier": 29, "by_ωB97M-V_it_runs": "from the separate reactants to saddle 2", "its_parts_by_ωB97M-V_kJ_per_mol": {"energy_in_a_vacuum": -18.2, "the_continuum": 34.7, "zero_point_energy": 4.0, "thermal_enthalpy": -3.7, "minus_T_times_entropy": 62.3}, "the_same_rise_by_the_structures'_B3LYP-D4_kJ_per_mol": 86.3}, "rates": [{"celsius": 25, "barrier_by_ωB97M-V_kJ_per_mol": 79.0, "log10_of_the_rate_per_second_with_1_mol_per_L_of_etchant": {"ωB97M-V": -1.1, "PBE0-D3(BJ)": -0.6, "r²SCAN-D4": 0.8, "LC-ωPBE-D3(BJ)": -1.8, "CCSD(T)": -3.3, "ωB97M-V in C-PCM": -0.9}, "log10_of_the_dilute_rate_constant_from_the_separate_reactants_by_ωB97M-V_L_per_mol_s": -1.1}, {"celsius": 80, "barrier_by_ωB97M-V_kJ_per_mol": 90.0, "log10_of_the_rate_per_second_with_1_mol_per_L_of_etchant": {"ωB97M-V": -0.4, "PBE0-D3(BJ)": -0.1, "r²SCAN-D4": 1.1, "LC-ωPBE-D3(BJ)": -1.1, "CCSD(T)": -2.3, "ωB97M-V in C-PCM": -0.3}}], "net_reaction": {"about": "That bond's reaction with the neutral reagent, between separate molecules in the continuum with no explicit water, each at 1 mol/L but for water, which is pure. Against eight measured equilibria, ωB97M-V's net reactions are 28 kJ/mol (109%) too favourable for the four in which HF replaces a borate's OH, and 6 (47%) off on average for the rest.", "smiles": "NO + [SiH3][SiH2][SiH3] >> NO[SiH]([SiH3])[SiH3] + [H][H]", "free_energy_at_25_C_kJ_per_mol": {"ωB97M-V": -34.4, "PBE0-D3(BJ)": -25.8, "r²SCAN-D4": -38.4, "LC-ωPBE-D3(BJ)": -29.1, "CCSD(T)": -33.9, "ωB97M-V in C-PCM": -38.9}, "energy_without_thermal_terms_by_ωB97M-V_kJ_per_mol": -33.2}, "other_saddles_or_held_points": {"about": "These are the structures' own B3LYP-D4 energies, with no thermal terms, above the reactants' complex. None is on the paths above.", "list": [{"between": ["the reactants' complex", "an adduct"], "is_a_saddle": true, "energy_kJ_per_mol": 18.2, "changing_bonds_ang": ["Si–N 2.45"]}]}, "starts_in_the_search": 9161, "series": ["Si–H, with H or SiH₃ on the centre, in which what changes is the number of SiH₃ groups on the centre", "MH–H with two M′H₃ groups, in which what changes is the elements M and M′", "SiH(SiH₃)₂–H with each etchant"], "structures_ang": {"the separate cluster": ["Si 0.111 -1.782 0.814", "Si -0.860 0.305 0.353", "Si 0.521 1.559 -1.073", "H 0.327 -2.533 -0.451", "H 1.427 -1.596 1.481", "H -0.759 -2.597 1.703", "H -2.189 0.105 -0.289", "H -1.071 1.049 1.626", "H -0.070 2.893 -1.359", "H 0.709 0.839 -2.360", "H 1.854 1.757 -0.445"], "the reactants' complex": ["Si 2.262 -1.317 1.012", "Si 1.011 0.309 2.135", "Si 0.977 2.355 1.019", "H -0.327 -0.152 2.595", "O -0.285 -0.028 -0.030", "N -1.678 0.158 0.194", "O -0.470 -2.356 -1.305", "O -3.012 -0.983 -1.883", "O 0.155 0.939 -2.415", "H 3.607 -1.507 1.629", "H 2.488 -0.951 -0.411", "H 1.587 -2.643 1.042", "H 1.736 0.528 3.443", "H 1.795 2.292 -0.221", "H 1.550 3.471 1.834", "H -0.403 2.781 0.660", "H -1.901 -0.278 1.097", "H -1.834 1.162 0.347", "H -0.310 -1.508 -0.788", "H -1.338 -2.179 -1.713", "H -2.905 -0.388 -2.640", "H -2.562 -0.504 -1.108", "H -0.005 0.567 -1.484", "H -0.136 0.233 -3.009"], "saddle 1": ["Si 0.661 2.113 -1.673", "Si -1.306 1.818 -0.455", "Si -2.555 -0.040 -1.136", "H -2.196 2.982 -0.854", "O 0.143 0.002 0.266", "N 0.920 0.365 1.401", "O 1.780 -1.929 2.591", "O 1.697 -1.549 -1.162", "O -0.825 -2.277 1.261", "H 0.697 3.390 -2.448", "H 0.824 1.020 -2.668", "H 1.867 2.127 -0.800", "H -1.199 2.048 1.012", "H -1.709 -1.072 -1.790", "H -3.613 0.341 -2.118", "H -3.249 -0.688 0.011", "H 1.642 1.024 1.083", "H 0.314 0.922 2.018", "H 1.527 -1.046 2.162", "H 2.478 -2.290 2.025", "H 1.607 -2.418 -0.747", "H 1.090 -0.947 -0.621", "H -0.047 -2.485 1.810", "H -0.549 -1.412 0.833"], "intermediate 1": ["Si 1.929 -1.695 -0.580", "Si 0.295 -1.285 1.063", "Si -1.875 -2.059 0.606", "H 0.531 -0.562 2.357", "O -0.021 0.471 0.275", "N -0.895 1.332 1.000", "O -0.924 0.411 -2.269", "O -0.276 3.776 -0.164", "O 2.058 2.061 -0.415", "H 2.051 -0.755 -1.731", "H 3.284 -1.770 0.045", "H 1.669 -3.047 -1.158", "H 0.645 -2.687 1.688", "H -2.541 -2.611 1.824", "H -2.830 -1.070 0.020", "H -1.791 -3.190 -0.365", "H -1.840 0.932 0.942", "H -0.626 1.267 1.990", "H -1.887 0.360 -2.183", "H -0.593 0.432 -1.332", "H -0.623 2.958 0.291", "H 0.621 3.487 -0.416", "H 1.325 1.430 -0.177", "H 2.314 1.814 -1.315"], "saddle 2": ["Si 1.975 0.041 -0.145", "Si -0.032 -0.729 0.788", "Si -0.131 -3.052 1.062", "H 0.050 -1.605 -1.198", "O -0.073 -0.192 2.426", "N -0.101 1.244 2.534", "O -0.072 3.051 0.289", "O -0.748 -0.311 -2.936", "O -1.386 2.015 -1.945", "H 1.776 0.814 -1.397", "H 2.847 -1.124 -0.463", "H 2.737 0.907 0.801", "H -1.249 -0.127 0.191", "H -1.342 -3.616 0.407", "H -0.174 -3.459 2.497", "H 1.066 -3.692 0.455", "H 0.705 1.485 3.121", "H -0.929 1.452 3.101", "H -0.525 2.636 -0.480", "H -0.112 2.386 1.017", "H -1.545 -0.788 -3.212", "H -0.278 -1.087 -1.891", "H -1.315 2.642 -2.679", "H -1.145 1.108 -2.344"], "the products' complex": ["Si 1.827 0.953 1.340", "Si 1.057 0.699 -0.887", "Si -0.693 2.147 -1.546", "H -2.031 0.396 1.570", "O -0.135 -0.601 -0.205", "N -0.891 -1.317 -1.173", "O -1.825 -3.483 0.289", "O 0.377 -2.350 1.765", "O 2.350 1.782 -1.530", "H 0.844 0.666 2.423", "H 3.016 0.091 1.616", "H 2.291 2.357 1.558", "H 1.505 -0.339 -1.871", "H -0.581 3.433 -0.792", "H -2.082 1.650 -1.308", "H -0.626 2.529 -2.990", "H -1.574 -0.665 -1.576", "H -2.590 0.633 2.029", "H -1.172 -3.359 1.005", "H -1.579 -2.735 -0.326", "H -0.250 -1.560 -1.942", "H 0.210 -1.666 1.057", "H 2.407 2.649 -1.102", "H 0.146 -1.909 2.595"]}, "run_times": ["search by a learned potential (OrbMol-v2) plus a model of solvation (24 atoms): 697 s on 32 vCPUs (AMD EPYC).", "convergence of saddles, with the descents to their ends, by B3LYP-D4 in C-PCM water, in PySCF, 7 runs (24 atoms): 65 to 597 s each on 8 vCPUs (AMD EPYC, Intel Xeon).", "relaxation of the lowest candidates by B3LYP-D4 in C-PCM water, in PySCF, 3 runs (24 atoms): 270 to 389 s each on 8 vCPUs (Intel Xeon).", "vibrations by B3LYP-D4 in C-PCM water, in PySCF, 6 runs (14 to 24 atoms): 101 to 673 s each on 16 vCPUs (AMD EPYC, Intel Xeon).", "search by a learned potential (OrbMol-v2) plus a model of solvation, 3 runs (11 to 14 atoms): 46 to 217 s each on 16 vCPUs (AMD EPYC).", "relaxation of the lowest candidates by B3LYP-D4 in C-PCM water, in PySCF, 5 runs (2 to 14 atoms): 12 to 147 s each on 4 vCPUs (AMD EPYC).", "vibrations by B3LYP-D4 in C-PCM water, in PySCF, 4 runs (2 to 13 atoms): 4 to 181 s each on 4 vCPUs (AMD EPYC).", "search by a learned potential (OrbMol-v2) plus a model of solvation, 2 runs (2 to 5 atoms): 13 to 72 s each on 4 vCPUs (AMD EPYC).", "def2-TZVPD single points in PySCF, in four functionals in SMD water, and in ωB97M-V also in C-PCM and a vacuum, 10 runs (2 to 24 atoms): 5 to 554 s each on 4 vCPUs (AMD EPYC)."]}